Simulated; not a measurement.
{"formula": "Sr2NF", "space_group": "R-3m", "property": "band gap", "method": {"name": "HSE06, without phonons or spin–orbit coupling, but for the values that name the coupling", "program": "dft", "known_error": "In our tests on 150 semiconductors to which it gave 1 to 4 eV, HSE06 missed the measured gap by 0.3 eV on average, and was up to about 1 eV too narrow in ionic ones."}, "notes": ["Coordinates of k are in the reciprocal axes of the conventional cell."], "structure": {"cell": {"a": 3.772, "c": 18.341}, "sites": [["Sr", "6c", 0, 0, 0.2588], ["N", "3a", 0, 0, 0], ["F", "3b", 0, 0, 0.5]], "relaxed_in": "r²SCAN", "starting_structure": "a calculated one from the Alexandria database"}, "values": {"band_gap_eV": 2.59, "gap_type": "indirect", "valence_top_at": "zone-boundary point k = (0, 0.5, 1)", "conduction_bottom_at": "Γ", "least_direct_gap_eV": 2.7, "least_direct_gap_at": "Γ", "band_gap_with_spin_orbit_eV": 2.59}, "ground_state": {"method": "r²SCAN", "program": "dft", "energy_above_hull_meV_per_atom": 0, "band_gap_eV": 1.94, "magnetic_order": "none"}, "notes_on_the_results": {"notes": ["Spin–orbit coupling doesn't change the gap in r²SCAN on this structure, and so is taken not to change HSE06's."]}, "run_times": {"this_property": ["HSE06 single point with band energies (4 atoms, 108 k-points, bands at 3 k-points): 7 s on 16 vCPUs (AMD EPYC).", "r²SCAN+SOC single point with band energies (4 atoms, 108 k-points, with a search for the band edges over many further k-points): 7 s on 4 vCPUs (AMD EPYC).", "Together these used 2.3 vCPU-minutes.", "Of these, the runs added for a study of the band edges with spin–orbit coupling (methods run: r²SCAN+SOC) used 28 vCPU-seconds.", "A calculation may also rest on runs that weren't added for it."]}}